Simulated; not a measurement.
{"formula": "Sr6ZrO8", "space_group": "Fm-3m", "property": "Seebeck coefficient against doping and temperature", "of": {"carriers": "electrons"}, "method": {"name": "Boltzmann equation at a constant relaxation time, on r²SCAN's bands with spin–orbit coupling", "program": "The DFT code and BoltzTraP2 26.3.1"}, "notes": ["BoltzTraP2 interpolated the bands from 49 k-points that symmetry leaves distinct, and misses further points near the edges by about 2 meV.", "Each mass is that of one parabolic band with as many electrons and the same conductivity or Seebeck coefficient.", "While one sign of carrier conducts, the coefficient depends on how the relaxation time changes with energy, and not on its length. The second set of values has scattering in proportion to the density of states, which in doped crystals missed measurements by more, nearly always falling short, and sometimes had the wrong sign.", "Doping only moves the Fermi level in the static crystal's bands, which is crude at 10²¹ per cm³. Phonon drag and polarons are left out, and whether the crystal can be so doped or so heated isn't calculated.", "The remaining notes are on the crystal's structure and ground state.", "The gap in r²SCAN is typically 20 to 30% too narrow, by our tests."], "caution": "Some of these results are doubtful; see the notes after them.", "values": {"net_doping_per_cm3": [1e+18, 1e+19, 1e+20, 1e+21], "seebeck_coefficient_microvolt_per_K": {"300 K": [-493, -307, -167, -55], "600 K": [-642, -445, -259, -102], "900 K": [-707, -509, -315, -141]}, "seebeck_coefficient_with_scattering_by_density_of_states_microvolt_per_K": {"300 K": [-363, -175, -60, -33], "600 K": [-511, -317, -153, -63], "900 K": [-601, -404, -221, -89]}, "conductivity_over_relaxation_time_1e18_per_ohm_m_s": {"300 K": [0.045, 0.44, 4.0, 36], "600 K": [0.039, 0.39, 3.8, 35], "900 K": [0.037, 0.37, 3.6, 34]}, "fermi_level_above_the_conduction_band_bottom_eV": {"300 K": [-0.07, 0.0, 0.08, 0.24], "600 K": [-0.22, -0.1, 0.03, 0.23], "900 K": [-0.4, -0.22, -0.04, 0.21]}, "conductivity_mass_in_electron_masses": {"300 K": [0.63, 0.64, 0.71, 0.78], "600 K": [0.72, 0.73, 0.74, 0.8], "900 K": [0.77, 0.77, 0.78, 0.82]}, "seebeck_mass_in_electron_masses": {"300 K": [0.99, 1.1, 1.5, 1.9], "600 K": [1.6, 1.6, 1.7, 1.9], "900 K": [1.7, 1.7, 1.8, 1.9]}, "highest_power_factor_over_relaxation_time_1e10_W_per_m_K2_s": {"300 K": 13, "600 K": 38, "900 K": 68}, "doping_at_that_power_factor_per_cm3": {"300 K": 3e+20, "600 K": 6e+20, "900 K": 1e+21}, "seebeck_coefficient_at_that_power_factor_microvolt_per_K": {"300 K": -106, "600 K": -130, "900 K": -141}, "gap_of_these_bands_eV": 4.32}, "structure": {"cell": {"a": 10.145}, "sites": [["Sr", "24d", 0, 0.25, 0.25], ["Zr", "4a", 0, 0, 0], ["O", "8c", 0.25, 0.25, 0.25], ["O", "24e", 0.211, 0, 0]], "relaxed_in": "r²SCAN", "starting_structure": "a calculated one from the Alexandria database"}, "ground_state": {"method": "r²SCAN", "program": "dft", "energy_above_hull_meV_per_atom": 19, "magnetic_order": "none"}, "notes_on_the_results": {"notes": ["The bands have a gap of 4.32 eV, against a gap of 4.33 eV without spin–orbit coupling.", "Within 0.3 eV of their bottom, the conduction bands have minima at Γ (one valley) and at Γ (one valley, shared by 3 bands, 0.06 eV higher).", "The highest power factor is sought among the dopings of 10¹⁷ to 10²¹ per cm³ that give the coefficient the carriers' own sign, and leave the Fermi level within 0.5 eV of the gap. At 900 K it is still rising at one of those limits."], "on_the_method": {"known_error": "In our only tests with gaps over 1 eV in r²SCAN, on three oxides and TiCoSb, whose gaps reach 2.2 eV, it fell short of all 14 measured coefficients, typically by a third."}}, "run_times": {"this_property": ["r²SCAN+SOC single point with band energies, 3 runs (15 atoms, 4×4×4 k-mesh): from 7 s (bands at 2 k-points) to 27 s (bands at 59 k-points) on 16 vCPUs (AMD EPYC), summing to 47 s.", "BoltzTraP2, band interpolation and Boltzmann transport (15 atoms, 20 bands, 49 irreducible k-points): 11 s on 4 vCPUs (AMD EPYC).", "BoltzTraP2, band interpolation and search for valleys (15 atoms, 20 bands, 49 irreducible k-points): 4 s on 4 vCPUs (AMD EPYC).", "Together these used 14 vCPU-minutes."]}}